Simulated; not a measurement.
{"material": "Ir(111) on BaF₂(111) (fluorite structure)", "family": "metal films on oxides and halides", "design": {"metal": "Ir(111)", "substrate": "BaF2(111)"}, "interface": "Ir(111) on BaF₂(111) (fluorite structure)", "metal_structure": "fcc", "model": "A clean film on a clean face, at 0 K. It is strained to a common cell with at least six of its atoms to a layer, and never to a smaller one or a multiple of that, even where the two lattices match, so it usually meets the face at many different sites. The work of adhesion is the work to part them, or twice the metal's surface energy if that is less. The contact angle follows from it by the Young–Dupré equation.", "method": "r²SCAN+rVV10 with PAW at 450 eV, in the DFT code. The learned potential PET-MAD searched for the face's reconstruction and the film's placing, and DFT relaxed the lowest that it found, with the ceramic's lower half held and the film's outer layers rigid. There is no dipole correction. Each material's crystal and surface energy, and an insulator's band edges, were calculated once beforehand, and aren't among this design's timed runs.", "check_against_measurements": {"summary": "The work of adhesion was compared with published wetting, mostly read at second hand (Harding 1970, Ogino 1973, Li 1992, Gladkikh 2015, and others). Nearly all is of liquid drops, whose works were divided by 0.78, the median ratio of the liquids' measured tensions to the calculated surface energies. On 46 pairs, changes were 0.73 J/m² off, against 0.84 for predicting none, but changes of substrate alone were no better than predicting none, and Fe, Co and Ni on silica came out about 1 J/m² too low. So the least change is supported only for a change of metal. A single contact angle, fitted to all pairs, does better, at 0.60. Pairs that reacted in the laboratory were left out, though some are allowed here, such as Ti on MgO. The angle was not scored, and the height and the barrier are unchecked. Three pairs that were found later, on Y₂O₃ and BaTiO₃, were missed by 0.4 to 0.6 J/m², and leave those figures nearly as they are. Only 16 of the listed crystals were compared, so the rest are unchecked, as are films of Sb, Bi and compounds.", "properties": {"work of adhesion": {"bar": "missed, with an error in a change of 0.73 J/m² where at most 0.45 was allowed, and 73% of signs right where 80% were needed", "least_change_taken_as_resolved": "0.8 J/m²"}}, "failed": {"a work of adhesion's change between two substrates": "an error in a change of 0.68 J/m², against a bar of 0.45 and 0.60 for predicting no change"}}, "work_of_adhesion_J_per_m2": 0.55, "work_to_part_J_per_m2": 0.55, "work_to_part_before_sides_relax_J_per_m2": 0.68, "work_to_part_by_PET_MAD_J_per_m2": 0.34, "given_back_as_sides_relax_J_per_m2": {"film": 0.03, "ceramic": 0.1}, "contact_angle_degrees": 144, "metal_surface_energy_J_per_m2": 2.91, "ceramic_surface_energy_mean_of_both_faces_J_per_m2": 0.43, "first_layer_above_highest_ceramic_atom_angstrom": 2.29, "first_layer_to_nearest_ceramic_atom": {"Ir–F": {"least_angstrom": 2.22, "mean_angstrom": 3.13, "film_atoms": 19, "film_atoms_near_the_least": 3, "near_means_within_angstrom": 0.35}, "Ir–Ba": {"least_angstrom": 3.52, "mean_angstrom": 3.85, "film_atoms": 19, "film_atoms_near_the_least": 12, "near_means_within_angstrom": 0.35}}, "in_the_top_angstrom_of_a_cell_of_the_bare_face": "1 F and 1 Ba", "area_angstrom2": 115.1, "film_principal_strains": [-0.0246, -0.0246], "angle_as_laid_between_film_shortest_in_plane_bond_and_face_shortest_repeat_degrees": 17.5, "k_mesh": [3, 3, 1], "electron_barrier_with_HSE06_edges_eV": 4.28, "ceramic_HSE06_gap_on_its_mesh_eV": 8.87, "barrier_range_over_the_middle_atoms_eV": 0.21, "barrier_definition": "The bulk's HSE06 conduction edge, lined up on the electrostatic potential at the slab's middle atoms, less the slab's r²SCAN+rVV10 Fermi level. The range is the span of those atoms' line-ups. That span is between single sites of a thin, relaxed slab, and isn't the mean's error. In 173 test designs the innermost atoms alone moved the mean by at most about 0.25 eV.", "bulk_HSE06_and_r2SCAN_edges_seconds_on_16_CPUs": 5, "structure_relaxed_by_PET_MAD": {"cell_angstrom": [[-2.178, 11.319, 0.0], [-8.714, -7.546, 0.0], [0.0, 0.0, 29.074]], "elements": ["F", "F", "F", "F", "F", "F", "F", "Ba", "Ba", "Ba", "Ba", "Ba", "Ba", "Ba", "F", "F", "F", "F", "F", "F", "F", "F", "F", "F", "F", "F", "F", "F", "Ba", "Ba", "Ba", "Ba", "Ba", "Ba", "Ba", "F", "F", "F", "F", "F", "F", "F", "F", "F", "F", "F", "F", "F", "F", "Ba", "Ba", "Ba", "Ba", "Ba", "Ba", "Ba", "F", "F", "F", "F", "F", "F", "F", "Ir", "Ir", "Ir", "Ir", "Ir", "Ir", "Ir", "Ir", "Ir", "Ir", "Ir", "Ir", "Ir", "Ir", "Ir", "Ir", "Ir", "Ir", "Ir", "Ir", "Ir", "Ir", "Ir", "Ir", "Ir", "Ir", "Ir", "Ir", "Ir", "Ir", "Ir", "Ir", "Ir", "Ir", "Ir", "Ir", "Ir", "Ir", "Ir", "Ir", "Ir", "Ir", "Ir", "Ir", "Ir", "Ir", "Ir", "Ir", "Ir", "Ir", "Ir", "Ir", "Ir", "Ir", "Ir", "Ir", "Ir", "Ir", "Ir", "Ir", "Ir", "Ir", "Ir", "Ir", "Ir", "Ir", "Ir", "Ir", "Ir", "Ir", "Ir", "Ir", "Ir", "Ir", "Ir", "Ir"], "positions_angstrom": [[-4.351, 2.515, 5.5], [-2.173, 6.288, 5.5], [-8.708, 2.515, 5.5], [-2.173, -1.258, 5.5], [-8.708, -5.031, 5.5], [-6.53, -1.258, 5.5], [-6.53, 6.288, 5.5], [-6.533, 1.257, 6.322], [-4.355, 5.03, 6.322], [-2.176, 8.804, 6.322], [-4.355, -2.516, 6.322], [-2.176, 1.257, 6.322], [-8.712, -2.516, 6.322], [-8.712, 5.03, 6.322], [-8.708, 0.0, 7.232], [-6.529, 3.774, 7.232], [-4.351, 7.547, 7.232], [-6.529, -3.773, 7.232], [-4.351, 0.0, 7.232], [-2.172, 3.774, 7.232], [-10.886, 3.774, 7.232], [-6.534, 1.259, 8.972], [-4.355, 5.032, 8.972], [-2.177, 8.805, 8.972], [-4.355, -2.514, 8.972], [-2.177, 1.259, 8.972], [-8.712, -2.514, 8.972], [-8.712, 5.032, 8.972], [-8.714, 0.0, 9.886], [-6.535, 3.773, 9.886], [-4.357, 7.546, 9.886], [-6.535, -3.773, 9.886], [-4.357, 0.0, 9.886], [-2.178, 3.773, 9.886], [0.0, 0.0, 9.886], [-4.338, 2.52, 10.808], [-2.165, 6.305, 10.829], [-8.701, 2.498, 10.83], [-2.189, -1.247, 10.806], [-8.716, -5.049, 10.804], [-6.552, -1.258, 10.829], [-6.532, 6.288, 10.815], [-8.712, -0.006, 12.655], [-6.519, 3.679, 12.57], [-4.283, 7.594, 12.569], [-6.616, -3.749, 12.569], [-4.44, 0.005, 12.574], [-2.126, 3.831, 12.572], [-10.861, 3.682, 12.575], [-4.315, 2.53, 13.466], [-2.214, 6.307, 13.49], [-8.665, 2.526, 13.492], [-2.22, -1.241, 13.461], [-8.717, -5.09, 13.462], [-6.544, -1.32, 13.492], [-6.536, 6.281, 13.464], [-6.409, 1.103, 14.581], [-4.36, 5.046, 14.077], [-2.111, 8.955, 14.582], [-4.369, -2.536, 14.065], [-2.179, 1.248, 14.051], [-8.891, -2.577, 14.568], [-8.693, 5.015, 14.06], [-7.799, 14.652, 16.956], [-6.995, 7.688, 16.943], [-7.571, 5.099, 16.939], [-8.14, 2.531, 16.974], [-8.375, 12.062, 16.794], [-8.937, 9.465, 16.972], [-9.5, 6.885, 16.953], [-10.094, 4.319, 16.944], [-10.669, 1.719, 16.794], [-11.246, -0.858, 16.974], [-10.892, 11.26, 16.959], [-11.456, 8.678, 16.799], [-12.044, 6.093, 16.954], [-12.612, 3.521, 16.956], [-4.486, 8.468, 16.953], [-5.041, 5.895, 16.936], [-13.994, 7.874, 16.945], [-5.843, 12.845, 16.956], [-6.409, 10.264, 16.941], [-6.762, 15.763, 19.168], [-5.964, 8.816, 19.168], [-6.535, 6.231, 19.136], [-7.111, 3.649, 19.17], [-7.339, 13.178, 19.136], [-7.918, 10.623, 19.116], [-8.485, 8.02, 19.171], [-9.06, 5.434, 19.168], [-9.646, 2.84, 19.124], [-10.206, 0.276, 19.152], [-9.86, 12.387, 19.156], [-10.435, 9.805, 19.157], [-11.01, 7.229, 19.13], [-11.577, 4.642, 19.164], [-12.148, 2.061, 19.133], [-4.012, 7.024, 19.171], [-12.936, 9.006, 19.124], [-13.531, 6.433, 19.163], [-5.391, 11.39, 19.163], [-3.555, 5.568, 21.36], [-4.931, 9.937, 21.36], [-5.504, 7.356, 21.36], [-6.078, 4.774, 21.36], [-6.307, 14.306, 21.36], [-6.88, 11.724, 21.36], [-7.454, 9.143, 21.36], [-8.027, 6.561, 21.36], [-8.6, 3.98, 21.36], [-9.174, 1.398, 21.36], [-8.83, 13.512, 21.36], [-9.403, 10.93, 21.36], [-9.976, 8.348, 21.36], [-10.549, 5.767, 21.36], [-11.123, 3.185, 21.36], [-11.696, 0.604, 21.36], [-11.925, 10.136, 21.36], [-12.498, 7.554, 21.36], [-13.072, 4.973, 21.36], [-7.798, 14.637, 23.574], [-6.995, 7.686, 23.574], [-7.568, 5.105, 23.574], [-8.142, 2.523, 23.574], [-8.371, 12.055, 23.574], [-8.944, 9.474, 23.574], [-9.517, 6.892, 23.574], [-10.091, 4.311, 23.574], [-10.664, 1.729, 23.574], [-11.237, -0.853, 23.574], [-10.893, 11.261, 23.574], [-11.466, 8.68, 23.574], [-12.04, 6.098, 23.574], [-12.613, 3.516, 23.574], [-4.473, 8.481, 23.574], [-5.046, 5.899, 23.574], [-13.989, 7.885, 23.574], [-5.848, 12.85, 23.574], [-6.422, 10.268, 23.574]]}, "structure_relaxed_by_DFT": {"cell_angstrom": [[-2.178, 11.319, 0.0], [-8.714, -7.546, 0.0], [0.0, 0.0, 29.074]], "elements": ["F", "F", "F", "F", "F", "F", "F", "Ba", "Ba", "Ba", "Ba", "Ba", "Ba", "Ba", "F", "F", "F", "F", "F", "F", "F", "F", "F", "F", "F", "F", "F", "F", "Ba", "Ba", "Ba", "Ba", "Ba", "Ba", "Ba", "F", "F", "F", "F", "F", "F", "F", "F", "F", "F", "F", "F", "F", "F", "Ba", "Ba", "Ba", "Ba", "Ba", "Ba", "Ba", "F", "F", "F", "F", "F", "F", "F", "Ir", "Ir", "Ir", "Ir", "Ir", "Ir", "Ir", "Ir", "Ir", "Ir", "Ir", "Ir", "Ir", "Ir", "Ir", "Ir", "Ir", "Ir", "Ir", "Ir", "Ir", "Ir", "Ir", "Ir", "Ir", "Ir", "Ir", "Ir", "Ir", "Ir", "Ir", "Ir", "Ir", "Ir", "Ir", "Ir", "Ir", "Ir", "Ir", "Ir", "Ir", "Ir", "Ir", "Ir", "Ir", "Ir", "Ir", "Ir", "Ir", "Ir", "Ir", "Ir", "Ir", "Ir", "Ir", "Ir", "Ir", "Ir", "Ir", "Ir", "Ir", "Ir", "Ir", "Ir", "Ir", "Ir", "Ir", "Ir", "Ir", "Ir", "Ir", "Ir", "Ir", "Ir", "Ir", "Ir"], "positions_angstrom": [[-4.351, 2.515, 5.5], [-2.173, 6.288, 5.5], [-8.708, 2.515, 5.5], [-2.173, -1.258, 5.5], [-8.708, -5.031, 5.5], [-6.53, -1.258, 5.5], [-6.53, 6.288, 5.5], [-6.533, 1.257, 6.322], [-4.355, 5.03, 6.322], [-2.176, 8.804, 6.322], [-4.355, -2.516, 6.322], [-2.176, 1.257, 6.322], [-8.712, -2.516, 6.322], [-8.712, 5.03, 6.322], [-8.708, 0.0, 7.232], [-6.529, 3.774, 7.232], [-4.351, 7.547, 7.232], [-6.529, -3.773, 7.232], [-4.351, 0.0, 7.232], [-2.172, 3.774, 7.232], [-10.886, 3.774, 7.232], [-6.534, 1.259, 8.972], [-4.355, 5.032, 8.972], [-2.177, 8.805, 8.972], [-4.355, -2.514, 8.972], [-2.177, 1.259, 8.972], [-8.712, -2.514, 8.972], [-8.712, 5.032, 8.972], [-8.714, 0.0, 9.886], [-6.535, 3.773, 9.886], [-4.357, 7.546, 9.886], [-6.535, -3.773, 9.886], [-4.357, 0.0, 9.886], [-2.178, 3.773, 9.886], [0.0, 0.0, 9.886], [-4.341, 2.52, 10.789], [-2.166, 6.306, 10.812], [-8.702, 2.493, 10.813], [-2.191, -1.248, 10.789], [-8.717, -5.05, 10.789], [-6.559, -1.26, 10.811], [-6.535, 6.287, 10.789], [-8.714, -0.012, 12.634], [-6.523, 3.661, 12.535], [-4.276, 7.599, 12.534], [-6.632, -3.747, 12.533], [-4.463, 0.004, 12.539], [-2.118, 3.847, 12.539], [-10.85, 3.664, 12.542], [-4.313, 2.529, 13.426], [-2.224, 6.308, 13.461], [-8.666, 2.526, 13.461], [-2.222, -1.24, 13.427], [-8.716, -5.096, 13.426], [-6.54, -1.325, 13.457], [-6.536, 6.279, 13.4], [-6.361, 1.053, 14.62], [-4.374, 5.047, 14.013], [-2.11, 9.012, 14.615], [-4.372, -2.548, 14.004], [-2.18, 1.249, 13.929], [-8.962, -2.603, 14.626], [-8.683, 5.016, 14.013], [-7.801, 14.656, 16.937], [-6.993, 7.698, 16.923], [-7.572, 5.11, 16.922], [-8.139, 2.542, 16.942], [-8.373, 12.076, 16.819], [-8.933, 9.473, 16.94], [-9.503, 6.896, 16.936], [-10.092, 4.324, 16.927], [-10.672, 1.726, 16.821], [-11.248, -0.85, 16.941], [-10.892, 11.268, 16.938], [-11.452, 8.683, 16.824], [-12.047, 6.095, 16.93], [-12.616, 3.534, 16.931], [-4.481, 8.478, 16.936], [-5.041, 5.902, 16.922], [-13.993, 7.886, 16.927], [-5.836, 12.854, 16.93], [-6.413, 10.272, 16.926], [-6.762, 15.768, 19.146], [-5.964, 8.82, 19.146], [-6.536, 6.236, 19.118], [-7.11, 3.654, 19.14], [-7.34, 13.185, 19.114], [-7.915, 10.619, 19.101], [-8.485, 8.024, 19.14], [-9.06, 5.44, 19.147], [-9.641, 2.851, 19.103], [-10.205, 0.279, 19.123], [-9.861, 12.393, 19.124], [-10.434, 9.811, 19.123], [-11.008, 7.232, 19.111], [-11.579, 4.646, 19.138], [-12.152, 2.065, 19.114], [-4.013, 7.03, 19.14], [-12.944, 9.013, 19.103], [-13.528, 6.437, 19.138], [-5.392, 11.399, 19.137], [-3.555, 5.574, 21.346], [-4.93, 9.943, 21.346], [-5.504, 7.361, 21.346], [-6.077, 4.78, 21.346], [-6.306, 14.312, 21.346], [-6.88, 11.73, 21.346], [-7.453, 9.148, 21.346], [-8.026, 6.567, 21.346], [-8.599, 3.985, 21.346], [-9.173, 1.404, 21.346], [-8.829, 13.517, 21.346], [-9.402, 10.936, 21.346], [-9.975, 8.354, 21.346], [-10.548, 5.772, 21.346], [-11.122, 3.191, 21.346], [-11.695, 0.609, 21.346], [-11.924, 10.141, 21.346], [-12.498, 7.56, 21.346], [-13.071, 4.978, 21.346], [-7.797, 14.642, 23.559], [-6.994, 7.692, 23.559], [-7.568, 5.11, 23.559], [-8.141, 2.529, 23.559], [-8.37, 12.061, 23.559], [-8.943, 9.479, 23.559], [-9.517, 6.898, 23.559], [-10.09, 4.316, 23.559], [-10.663, 1.734, 23.559], [-11.236, -0.847, 23.559], [-10.892, 11.267, 23.559], [-11.466, 8.685, 23.559], [-12.039, 6.103, 23.559], [-12.612, 3.522, 23.559], [-4.472, 8.486, 23.559], [-5.045, 5.905, 23.559], [-13.988, 7.891, 23.559], [-5.848, 12.855, 23.559], [-6.421, 10.274, 23.559]]}, "notes_on_the_results": {"warnings": ["The ceramic's top, from which the height is taken, is at its highest F, and 0.36 Å above the bare face's. Of the atoms in its outer 1 Å, 3 of 7 F have risen by 0.35 to 0.36 Å and 4 of 7 F have sunk by 0.26 to 0.34 Å. The rest have kept their heights within 0.1 Å."]}, "run_times": ["search of a film's placings with PET-MAD (139 atoms): 134 s on 16 vCPUs (AMD EPYC).", "r²SCAN+rVV10 relaxation of a slab, 5 runs (63 to 139 atoms): 39 to 809 s each on 16 vCPUs (AMD EPYC, Intel Xeon).", "r²SCAN+rVV10 levels of a slab (139 atoms): 224 s on 16 vCPUs (Intel Xeon)."]}